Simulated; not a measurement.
{"formula": "Ba2Pt6AsP", "space_group": "R-3m", "property": "optical response and colour of a metal", "method": {"name": "r²SCAN", "program": "dft", "known_error": "In our tests on 21 metals, its reflectance near 633 nm missed the measured one by 4 percentage points in the median, but by 19 to 28 in copper, TiN and AuAl₂, and in an earlier test by 38 in VN."}, "notes": ["The spectrum is that of independent particles, without local fields or spin–orbit coupling. The free electrons' damping isn't calculated, but taken as 0.1 eV. The transitions between bands are smeared by 0.1 eV, and their lifetimes, which would smooth peaks and dips, are left out.", "A reflectance is a flat surface's at normal incidence, and the colour is that of its mirror reflection in daylight. They and ε are means over polarisations. The film is free-standing and has that mean ε, and the sunlight is AM1.5G. The sphere is far smaller than the wavelength, and a value for a range is a mean over photon energy.", "The lowest plasmon is taken as the first energy at which ε₁ rises through zero with an ε₂ under 2, or under 5 if that zero is sharp. The strongest peak of energy loss can lie far higher. Over 8 eV ε₁ often grazes zero, so the plasmon can be many eV wide, and another zero could have counted. Its energy hasn't been tested against measurement."], "structure": {"cell": {"a": 6.566, "c": 16.841}, "sites": [["Ba", "6c", 0, 0, 0.2891], ["Pt", "18h", 0.1409, 0.8591, 0.1151], ["As", "3a", 0, 0, 0], ["P", "3b", 0, 0, 0.5]], "relaxed_in": "r²SCAN", "starting_structure": "a calculated one from the Alexandria database"}, "values": {"unscreened_plasma_energy_of_free_electrons_eV": 3.11, "least_unscreened_plasma_energy_over_polarisations_eV": 2.18, "polarisation_of_plasmon_and_onset": "across c", "lowest_plasmon_eV": 11.67, "interband_onset_eV": null, "reflectance_percent": {"450 nm": 46, "550 nm": 48, "633 nm": 50, "650 nm": 50}, "permittivity_at_633_nm": {"ε1": 1.7, "ε2": 18}, "interband_ε2": {"0.5 eV": 75, "0.75 eV": 43, "1 eV": 22, "1.25 eV": 17, "1.5 eV": 14, "2 eV": 17, "3 eV": 12, "5 eV": 6.1}, "colour_CIELAB": {"L*": 75, "a*": 1, "b*": 2, "C*": 2}, "sunlight_absorbed_by_an_opaque_piece_percent": 47, "daylight_through_a_10_nm_film_percent": 29, "width_of_hyperbolic_range_eV": 0.0, "absorption_of_a_small_sphere_in_water_um2_per_um3": {"400 to 700 nm": 18, "700 to 1350 nm": 7.1}, "mean_interband_ε2_from_800_to_2500_nm": 31}, "ground_state": {"method": "r²SCAN", "program": "dft", "energy_above_hull_meV_per_atom": 53, "magnetic_order": "none"}, "notes_on_the_results": {"notes": ["The free electrons' plasma energy is 3.11 eV (3.5 across c and 2.2 along c). The plasmon is given for light polarised across c, where the crystal conducts best. That polarisation's ε₁ first rises through zero at 1.59 eV, but with an ε₂ of 15 that is too damped to count as a plasmon. The lowest zero that is sharp, or has little loss, is the plasmon at 11.67 eV.", "For light polarised across c, the ε₂ of the transitions between bands is already over 1 at 0.3 eV, the lowest energy that is looked at, so no onset is given. A clear window, in which it stays under 1 just above the plasmon, is looked for only where the plasmon lies under 5 eV.", "The absorption of a small sphere of it in water has no strong, clear peak between 0.5 and 5 eV, but rises to 53 μm² per μm³ by 5 eV. The sphere's plasmon needs ε₁ near −3.5 and a small ε₂.", "From 2.05 eV to 3.26 eV, ε₁ is negative for one polarisation and positive for another, and that is the widest of several such stretches. But to count as hyperbolic it has to be larger in size than ε₂ in both, and no such range is 0.05 eV wide. Within that stretch it comes nearest at 2.76 eV, where ε is −1.8 + 11i across c and 4.9 + 14i along c."]}, "run_times": {"this_property": ["r²SCAN single point with independent-particle optics (10 atoms, 7×7×7 k-mesh, 178 bands, k·p interpolation between the k-points): 91 s on 4 vCPUs (AMD EPYC)."]}}